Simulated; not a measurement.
{"formula": "FeWO4", "space_group": "Cmmm", "property": "magnetocrystalline anisotropy and orbital moments", "method": {"name": "r²SCAN with spin–orbit coupling, by second variation with a local stand-in for r²SCAN's exchange–correlation kernel in the spins' response", "program": "dft", "known_error": "On insulators with first-row d³ or high-spin d⁵ ions in our tests, it missed the measured anisotropy by up to 0.35 meV per magnetic atom."}, "notes": ["The finest k-mesh has 2,592 points, with 82 empty bands and a smearing of 0.1 eV.", "An element's sites are numbered as they come in the structure.", "The remaining notes are on the crystal's structure and ground state.", "The gap in r²SCAN+U may be too narrow, but a U on Mo or W can also open a gap in a crystal that is really a metal.", "The magnetic orders were compared without spin–orbit coupling, which is strong on W, and can change which is lowest.", "r²SCAN+U can choose the wrong magnetic order, or give one to a crystal that really has none."], "caution": "Some of these results are doubtful; see the notes after them.", "structure": {"cell": {"a": 6.437, "b": 6.542, "c": 3.121}, "sites": [["Fe", "2a", 0, 0, 0], ["W", "2c", 0.5, 0, 0.5], ["O", "4h", 0.2042, 0, 0.5], ["O", "4i", 0, 0.3063, 0]], "relaxed_in": "r²SCAN+U (U = 2.5 eV on Fe and 3 eV on W)", "starting_structure": "a calculated one from the Alexandria database"}, "values": {"anisotropy_constant_MJ_per_m3": null}, "ground_state": {"method": "r²SCAN+U", "program": "dft", "energy_above_hull_meV_per_atom": 79, "magnetic_order": "antiferromagnetic"}, "notes_on_the_results": {"notes": ["None of the figures below is given as a value, since r²SCAN loses the gap that the crystal has in its ground state.", "Spin–orbit coupling is added to the collinear state by second variation. In r²SCAN the spin moments within atomic spheres are Fe ±3.75, W ±0.31, O1 ±0.11, O2 ±0.03 μB. This calculation leaves out the U, so its moments and gap differ from the ground state's. The magnetic atoms are taken to be those of Fe and W.", "The easiest direction comes out as a. Spins along b cost 1.04 meV per magnetic atom more, and along c, the hardest, 2.96. The barrier between the first two is K = 5.06 MJ/m³, to within about 0.25 from the k-points and their smearing.", "Orbital moments within atomic spheres, in second variation, with the spins along a and then along b, and positive where parallel to the atom's spin: Fe 0.050 and 0.045; W −0.125 and −0.055; O1 0.003 and −0.003; O2 −0.010 and 0.003 μB.", "In the calculated order, spins are parallel out to 3.58 Å, and opposed in all of the Fe–W pairs at 3.62 Å and in all of the Fe–Fe pairs at 4.59 Å. The real crystal's pattern can be another.", "The remaining notes are on the crystal's structure and ground state.", "The crystal lies 79 meV per atom above another structure of this formula, a measured one (COD 9008124) in space group P2/c.", "A U works against bonds between atoms of Mo or W, and favours moments in their place. In this crystal, atoms of Mo or W have moments, and their polyhedra share edges or faces. Not all such neighbours really bond. But if these do, their moments, their couplings and the gap may be false, and a form with shorter bonds may be more stable. An oxide may also seem much more stable than it is: of 36 with such moments, the U lowered the energy above the hull in 28, and by over 100 meV per atom in 11."]}, "run_times": {"this_property": ["r²SCAN single point with force-theorem magnetic anisotropy (12 atoms, 108 k-points, spin-polarised): 50 s on 4 vCPUs (Intel Xeon).", "r²SCAN single point with force-theorem magnetic anisotropy, 2 runs (12 atoms, 324 k-points, spin-polarised): 43 s and 92 s (2,592-point k-mesh for the non-self-consistent bands) on 16 vCPUs.", "pymatgen, Ewald sums of magnetic dipoles: 1 s on 4 vCPUs (AMD EPYC).", "Together these used 39 vCPU-minutes."]}}